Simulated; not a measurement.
{"subject": "Diffusion of one Cu adatom on Cu(111) under 1.5% of biaxial compression", "series": ["Adatoms on Cu(111) under 1.5% of biaxial compression, in which the adatom changes", "Cu adatoms on Cu(111), under strain, in which the biaxial strain changes"], "substrate": "The cell has Cu₆₄ and one adatom, in 9.92 × 9.92 Å at 60°, and is 21.7 Å high. It was cut from the fcc crystal (a = 3.561 Å in r²SCAN+rVV10), with close-packed rows along x, and its lowest 32 atoms are held. The clean slab was relaxed in each semilocal method, also from one random shake, which found nothing lower by over 0.02 eV. No other reconstruction was tried, whatever the real face does.", "method": {"r²SCAN+rVV10": "Plane-wave PAW in the DFT code, with a cutoff of 450 eV (the middle of a smooth one), 3 × 3 k-points centred on Γ, Gaussian smearing of 0.15 eV extrapolated to zero, and a dipole correction. Sites and saddles were run without spin, unless a test of each found a lower magnetic state. Each site and saddle is converged to 0.03 eV/Å on DFT's own forces, and each saddle's DFT curvature along its path is negative or nearly zero, unless a doubt says otherwise. Forces had an SCF tolerance of 1e-6 eV an atom, which is looser than the default. Each energy had the default, and the program's search for lower electronic states.", "PBEsol": "Converged in the same way at its own lattice constant (+0.1%), with a cutoff of 420 eV. Its points began at r²SCAN+rVV10's, and it had no search of its own for other sites or paths.", "RPBE": "Converged in the same way at its own lattice constant (+3.2%), with a cutoff of 420 eV. Its points began at r²SCAN+rVV10's, and it had no search of its own for other sites or paths.", "search": "The learned potential PET-MAD-S v1.6.0, corrected to this case's 9 r²SCAN+rVV10 points, proposed the structures. From 6 unlike places it found 2 sites and traced 1 path between sites, and 4 exchanges with one surface atom, of which DFT followed the lowest if it came within about 0.6 eV of the hops. Every energy here is DFT's, but which sites a saddle joins, and the stability of each point in other directions, rest on that corrected potential.", "left_out": "The energies have no zero-point or thermal part, and no spin–orbit coupling. The cell is neutral, and the surface has no defects but those named."}, "known_errors": ["No measurement on a strained, capped, alloyed or partly covered metal was compared. Against 87 measured barriers on flat faces, mostly of metals, r²SCAN+rVV10's median error is 26% (0.08 eV), more often too high than too low, which misses our mark of 20%. Between cases that share an adatom or a substrate and differ by over 0.1 eV, it has the right order in 169 of 186 pairs, with a mean error of 47% of the mean difference. The measurements have errors too, and those of different laboratories sometimes differ severalfold. On the 67 that all three have, the median errors are 25% in r²SCAN+rVV10, 26% in PBEsol and 19% in RPBE.", "Against 26 measured adsorption energies of metal atoms, nearly all on metals, r²SCAN+rVV10's median error is 26% (0.53 eV; always guessing the measured median gives 15%), and it binds too strongly in 21. That misses our mark of 10%.", "A harder search from other starts, begun on another potential, was made for 24 random cases of this sort. It changed none of 31 barriers by over 0.03 eV, and 2 more had a value in only one of the searches. Rearranged structures are only met by chance, and it met one over 0.1 eV below the usual search's lowest in 1 of those cases. In one its lowest site was 1.6 eV (20%) higher.", "In 15 random cases on flat metals, two more layers with a finer k-mesh and more vacuum changed barriers by a mean of 0.01 eV (2% of their mean size) and at most 0.03 eV, and adsorption energies by a mean of 0.04 eV (1% or less of their mean size) and at most 0.14 eV. In 1 case the larger cell gave no barrier. In one more the two cells' lowest sites were unlike structures, 2.8 eV apart.", "In 11 random cases on flat metals, a wider cell changed barriers by a mean of 0.01 eV (3% of their mean size) and at most 0.07 eV, and adsorption energies by a mean of 0.04 eV (1% of their mean size) and at most 0.11 eV. In one more the two cells' lowest sites were unlike structures, 1.1 eV apart."], "meanings": "An adsorption energy is from the clean slab and the free atom, and is negative where the atom binds. A barrier for hopping is the highest saddle on the lowest route that was found from the adatom's lowest site to a copy of it, less that site's energy. A structure counts as rearranged, and not as a site, if an atom of the slab has left its place, or if the adatom lies over 2 Å below where it would touch the slab from above (by covalent radii).", "energies_eV": {"barrier for hopping, in the easiest direction": {"r²SCAN+rVV10": 0.051, "PBEsol": 0.053, "RPBE": 0.047}, "adsorption energy": {"r²SCAN+rVV10": -3.173, "PBEsol": -3.092, "RPBE": -2.29}}, "agreement_between_methods": ["The barrier for hopping spans 0.006 eV among these 3 methods, or 12% of their mean size.", "The adsorption energy spans 0.883 eV among these 3 methods, or 31% of their mean size.", "They agree on the sign of each energy that more than one of them gives."], "rates_per_second": {"about": "At 25, 100, 250 and 400 °C, for crossing one copy of that saddle from the site that its barrier counts from, by transition-state theory with no tunnelling or recrossing. Every method takes r²SCAN+rVV10's prefactors, which treat the adatom alone, on a held slab, as a quantum harmonic oscillator. The prefactors haven't been checked against measurements, and an error of 0.1 eV in a barrier changes a rate 49-fold at 25 °C and 5.6-fold at 400 °C.", "hopping, in the easiest direction": {"prefactor": "1.9e12, 1.9e12, 1.9e12, 1.9e12 (from vibrations of 2.6, 2.6 and 5.8 THz at the site, and 3.5 and 5.9 THz across the saddle)", "note": "The barrier is under 3 kT from 25 °C in r²SCAN+rVV10, PBEsol and RPBE. The motion is then no longer by separate hops, and the rate is only a scale.", "r²SCAN+rVV10": "2.7e11, 4.0e11, 6.3e11, 8.1e11", "PBEsol": "2.5e11, 3.7e11, 6.0e11, 7.8e11", "RPBE": "3.1e11, 4.5e11, 6.9e11, 8.7e11", "fastest_over_slowest": "1.3, 1.2, 1.1, 1.1"}}, "routes_in_r²SCAN+rVV10": {"barrier for hopping, in the easiest direction": "Routes of this height span the whole plane. On the corrected potential one of them has 2 moves, of 1.4 and 1.4 Å, and advances by (-1.2, -2.1) Å."}, "sites_and_saddles_in_r²SCAN+rVV10": {"lowest site": {"place": "an fcc hollow (above no atom of the second layer)", "nearest_neighbours_A": "3 Cu at 2.35", "height_over_the_clean_slab's_outermost_atom_A": 1.83, "most_displaced_atom_of_the_slab": "Cu, by 0.03 Å", "adatom's_Bader_charge_e": 0.06, "adatom's_Hirshfeld_moment_muB": 0.0, "change_in_the_work_function_eV": -0.45, "atoms_around_the_adatom_A": "Cu 0.00 0.00 0.00; Cu 0.00 1.46 -1.84; Cu -1.26 -0.73 -1.84; Cu 1.26 -0.73 -1.84; Cu 2.47 1.43 -1.80; Cu -2.47 1.43 -1.80; Cu 0.00 -2.86 -1.80; Cu 1.24 0.72 -3.90; Cu -1.24 0.72 -3.90; Cu 0.00 -1.43 -3.90"}, "saddle of the hop": {"energy_over_the_lowest_site_eV": 0.051, "place": "a bridge", "nearest_neighbours_A": "2 Cu at 2.29, 1 Cu at 2.68, 1 Cu at 2.75", "height_over_the_clean_slab's_outermost_atom_A": 1.82, "most_displaced_atom_of_the_slab": "Cu, by 0.11 Å", "adatom's_Bader_charge_e": 0.06, "adatom's_Hirshfeld_moment_muB": 0.0, "change_in_the_work_function_eV": -0.44, "adatom's_rough_share_of_the_motion_along_the_path": 0.98, "atoms_around_the_adatom_A": "Cu 0.00 0.00 0.00; Cu -0.68 1.11 -1.89; Cu 0.62 -1.15 -1.89; Cu 1.78 1.03 -1.72; Cu -1.85 -1.07 -1.73; Cu 3.08 -1.10 -1.81; Cu 0.59 3.22 -1.81; Cu -3.14 1.06 -1.81; Cu -0.66 -3.25 -1.81; Cu 0.59 0.34 -3.90; Cu -1.90 3.22 -1.82; Cu 1.84 -3.26 -1.82"}, "other site 1": {"energy_over_the_lowest_site_eV": 0.013, "place": "an hcp hollow (above an atom of the second layer)", "nearest_neighbours_A": "3 Cu at 2.35", "height_over_the_clean_slab's_outermost_atom_A": 1.84, "most_displaced_atom_of_the_slab": "Cu, by 0.03 Å", "adatom's_Bader_charge_e": 0.07, "adatom's_Hirshfeld_moment_muB": 0.0, "change_in_the_work_function_eV": -0.46, "atoms_around_the_adatom_A": "Cu 0.00 0.00 0.00; Cu -1.26 0.73 -1.85; Cu 1.26 0.73 -1.85; Cu 0.00 -1.46 -1.85; Cu 0.00 2.86 -1.81; Cu -2.48 -1.43 -1.81; Cu 2.48 -1.43 -1.81; Cu 0.00 0.00 -3.92"}}, "clean_surface": {"work_function_eV": {"r²SCAN+rVV10": 4.97, "PBEsol": 4.97, "RPBE": 4.64}, "top_layer's_d_band_centre_from_the_Fermi_level_eV": {"r²SCAN+rVV10": {"Cu": -2.69}}}, "free_atom": {"moment_muB": {"r²SCAN+rVV10": 1.0, "PBEsol": 1.0, "RPBE": 1.0}}, "run_times": ["r²SCAN+rVV10 relaxation of a bulk metal in the DFT code (1 atoms): 8 s on 8 vCPUs (AMD EPYC).", "r²SCAN+rVV10 relaxation of a clean slab (64 atoms): 375 s on 16 vCPUs (AMD EPYC).", "search for sites and paths on the learned potential PET-MAD-S v1.6.0 (65 atoms): 216 s on 8 vCPUs (AMD EPYC).", "r²SCAN+rVV10 single points that steer the search in the DFT code, 2 runs (65 atoms): 38 to 113 s each on 16 vCPUs (AMD EPYC).", "search for sites and paths on the learned potential PET-MAD-S v1.6.0, corrected to the DFT points so far, 2 runs (65 atoms): 162 to 269 s each on 8 vCPUs (AMD EPYC).", "r²SCAN+rVV10 points that settle a minimum, and its search for lower states, in the DFT code, 2 runs (65 atoms): 282 to 341 s each on 16 vCPUs (AMD EPYC).", "r²SCAN+rVV10 points that settle a saddle, and its search for lower states, in the DFT code (65 atoms): 357 s on 16 vCPUs (AMD EPYC).", "r²SCAN+rVV10 single point of a clean slab, with the search for lower states, in the DFT code (64 atoms): 268 s on 16 vCPUs (AMD EPYC).", "r²SCAN+rVV10 states of a free atom in the DFT code (1 atoms): 31 s on 8 vCPUs (AMD EPYC).", "r²SCAN+rVV10 single points for the adatom's vibrations in the DFT code, 2 runs (65 atoms): 181 to 227 s each on 16 vCPUs (AMD EPYC).", "PBEsol relaxation of a bulk metal in the DFT code (1 atoms): 7 s on 8 vCPUs (AMD EPYC).", "PBEsol relaxation of a clean slab, 2 runs (64 atoms): 14 to 215 s each on 16 vCPUs (AMD EPYC).", "PBEsol single point of a clean slab, with the search for lower states, in the DFT code (64 atoms): 183 s on 16 vCPUs (AMD EPYC).", "PBEsol states of a free atom in the DFT code (1 atoms): 11 s on 8 vCPUs (AMD EPYC).", "PBEsol points that settle a minimum, and its search for lower states, in the DFT code, 2 runs (65 atoms): 191 to 211 s each on 16 vCPUs (AMD EPYC).", "PBEsol points that settle a saddle, and its search for lower states, in the DFT code (65 atoms): 229 s on 16 vCPUs (AMD EPYC).", "RPBE relaxation of a bulk metal in the DFT code (1 atoms): 6 s on 8 vCPUs (AMD EPYC).", "RPBE relaxation of a clean slab, 2 runs (64 atoms): 24 to 195 s each on 16 vCPUs (AMD EPYC).", "RPBE single point of a clean slab, with the search for lower states, in the DFT code (64 atoms): 233 s on 16 vCPUs (AMD EPYC).", "RPBE states of a free atom in the DFT code (1 atoms): 11 s on 8 vCPUs (AMD EPYC).", "RPBE points that settle a minimum, and its search for lower states, in the DFT code, 2 runs (65 atoms): 249 to 257 s each on 16 vCPUs (AMD EPYC).", "RPBE points that settle a saddle, and its search for lower states, in the DFT code (65 atoms): 281 s on 16 vCPUs (AMD EPYC)."]}